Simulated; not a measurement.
{"material": "amorphous SiO₂/largely crystalline HfO₂ with an oxide layer of 50% Nd and 50% Sc", "family": "dipole layers between amorphous silica and largely crystalline hafnia", "design": {"dopant": "Sc", "codopant": "Nd", "share": 50}, "added_cations_1e14_per_cm2": {"Nd": 3.63, "Sc": 3.63}, "method": "Learned potentials made this structure. NEP89 quenched the two films, and PET-MAD relaxed them, and then, with every mass set to 25 u, melted the middle of the stack at 5000 K, held it at 3200 K for 4.5 ps, cooled it to 1400 K in 9 ps and then to 100 K, and relaxed it. r²SCAN in our DFT code at 500 eV (PAW, Γ point, dipole correction) then relaxed it for up to 12 steps, towards 0.12 eV/Å. Atoms tagged 0 stayed where the potentials put them, and those tagged 2 moved as one body. The undoped stacks' and crystalline oxides' values were calculated beforehand in our DFT code, with the same PAW files. A threshold shift is the vacuum step of a blank, which is the same stack with a layer of HfO₂, less this stack's. The learned potential is poor for open 4f shells, so it melted La in place of Nd, and only the DFT relaxation tells the two apart. There Nd is trivalent, with its 4f electrons held in the core, so their levels are left out of the gap.", "check_against_measurements": "This method missed its check: for six elements, differences between mean shifts were 0.32 V off, where 0.25 was allowed and predicting no change gives 0.44. That supports a large change's direction, and not its size. The other quantities are unchecked. No measured shift was compared for Nd. Measured with Sc alone, in other stacks: −0.05 V for a whole film of its oxide, with fixed charge taken out (Adachi et al., ECS Transactions 11(4), 157, 2007).", "limits": "There is no silicon channel, gate metal or fixed charge, and the layer was put at the interface by hand. The potentials have no explicit long-range electrostatics. PET-MAD's energies favour large dipoles more than r²SCAN's do, so it probably exaggerates differences between layers. The slab's free faces can set its gap. The melt's height is fixed by an assumed volume for each oxide, which the added thickness mostly repeats.", "note": "This is one small glass. Its step scatters from glass to glass by 0.6 to 1.2 V, depending on the layer, so only the mean of many is a prediction. A state's shares are as our DFT code divides it among the atoms, and another division would give other shares.", "caution": "Some of these results are doubtful; see the notes after them.", "zero_of_the_shifts": "The blank only adds HfO₂ to HfO₂, which should shift nothing, yet its vacuum step lies 0.26 ± 0.05 V from that of the stack with no layer, for an unknown cause. So the zero of these shifts is unsure by about that much, and those from the blank were mostly more negative than the measured ones.", "threshold_shift_of_all_cells_V": {"mean": -0.433, "standard_error": 0.063, "cells": 128, "mean_from_the_stack_with_no_layer": -0.168}, "r2SCAN": {"vacuum_step_hafnia_less_silica_eV": -1.493, "slab_gap_eV": 4.085, "highest_filled_state_shares": {"Si": 0.0, "O": 0.93, "Hf": 0.07, "Sc": 0.0, "Nd": 0.0}, "lowest_empty_state_shares": {"Si": 0.01, "O": 0.35, "Hf": 0.22, "Sc": 0.28, "Nd": 0.14}, "threshold_shift_V": -0.201, "largest_force_left_eV_per_angstrom": 0.068, "dopants": {"Nd": {"effective_coordination_number": 5.69, "oxygen_bond_angstrom": 2.402, "share_of_its_oxygens_on_Si": 0.46, "share_of_its_oxygens_on_Hf": 0.71}, "Sc": {"effective_coordination_number": 4.69, "oxygen_bond_angstrom": 2.096, "share_of_its_oxygens_on_Si": 0.59, "share_of_its_oxygens_on_Hf": 0.53}}, "Si_O_Si_bridges": 39, "oxygens_on_one_Si": 18, "O_O_bonds": 0}, "structure_from_the_learned_potentials": {"cell_angstrom": [10.5, 10.5, 29.0], "elements": "Si O O O O O Si O O O O O Si Si O Si O O O Si O O O Si O Si Si Si O O Si Si O Si Si Si O O O Si Si O Si O O Si O O O O O Si O Si O O O O Si O Si O Si O O O O O O O O O O O O O O O Hf Hf O O O O O Hf Hf Hf Hf O O O O O O O Hf O Hf Hf O Hf O Hf Hf O O O O O Hf O O O O O O Hf O O O Hf O O Hf Hf O Hf O O Hf O Hf Hf O Hf O O O O O O Hf Hf O O O Sc Sc O O Nd O O Nd O O O Nd Nd Sc O Sc O", "tags": "11011111001111111000010010000111011000100000100000101010101000101110011111122212122121211121221121222221222111211212211212111112221221221112221111111111111111111111", "positions_angstrom": [[10.163, 1.516, 11.89], [4.658, 7.512, 16.654], [5.498, 1.942, 7.795], [5.794, 7.807, 11.764], [7.844, 3.739, 11.183], [3.758, 7.861, 9.869], [2.562, 6.875, 9.409], [2.87, 5.152, 13.083], [8.62, 5.064, 6.696], [3.021, 6.167, 8.002], [3.438, 1.368, 12.48], [6.592, 7.065, 13.999], [5.032, 8.568, 10.562], [7.234, 2.534, 12.064], [3.333, 1.751, 20.171], [6.141, 2.049, 14.69], [4.022, 9.674, 15.213], [2.45, 4.68, 5.793], [6.457, 4.384, 8.025], [3.416, 8.642, 6.257], [3.221, 0.674, 7.436], [7.888, 5.748, 9.423], [1.993, 8.897, 7.053], [6.089, 3.212, 6.973], [7.386, 3.821, 18.514], [8.752, 9.887, 7.318], [2.376, 6.126, 6.487], [6.188, 8.374, 7.808], [5.011, 3.895, 5.97], [6.681, 3.067, 13.515], [4.356, 5.868, 16.533], [4.486, 1.113, 11.29], [9.232, 0.253, 6.018], [7.338, 5.29, 10.923], [0.422, 7.367, 14.275], [0.744, 7.982, 7.579], [3.233, 3.182, 7.788], [9.786, 8.64, 7.49], [1.152, 7.639, 9.108], [7.53, 5.58, 7.812], [8.826, 3.444, 6.597], [0.48, 1.343, 7.636], [0.002, 1.269, 6.076], [3.533, 9.895, 5.226], [9.88, 8.561, 14.614], [3.462, 3.5, 6.189], [7.404, 2.807, 6.126], [4.726, 8.61, 7.19], [8.807, 0.345, 8.637], [3.287, 2.171, 5.282], [3.362, 7.549, 12.589], [3.953, 1.818, 8.337], [8.5, 1.495, 12.319], [2.821, 0.724, 5.829], [2.223, 5.953, 10.691], [9.991, 2.781, 5.669], [5.984, 1.723, 11.406], [9.069, 2.975, 8.139], [7.233, 7.605, 12.589], [6.768, 6.92, 7.39], [9.789, 1.638, 8.696], [0.836, 6.633, 6.649], [2.253, 6.4, 12.256], [7.237, 9.408, 7.144], [3.828, 1.624, 9.902], [10.245, 1.705, 10.251], [0.086, 0.101, 12.596], [3.229, 7.18, 5.576], [1.272, 0.677, 5.315], [5.803, 5.251, 11.493], [3.777, 9.348, 20.051], [6.131, 8.712, 9.386], [6.19, 8.579, 19.573], [5.837, 2.042, 19.393], [8.961, 2.018, 20.179], [10.196, 5.436, 23.724], [2.139, 5.442, 23.764], [7.707, 3.693, 21.956], [0.692, 5.225, 16.694], [0.991, 0.186, 23.344], [9.199, 2.188, 17.695], [10.234, 3.685, 21.767], [2.14, 8.935, 23.764], [0.651, 7.36, 17.403], [4.941, 5.448, 23.706], [9.596, 0.15, 19.448], [3.572, 8.94, 22.229], [9.38, 3.796, 19.168], [3.65, 0.91, 16.367], [8.924, 8.722, 20.11], [4.942, 1.947, 23.707], [7.965, 7.191, 17.613], [10.233, 7.187, 21.768], [4.982, 7.192, 21.747], [9.113, 5.637, 20.066], [10.08, 10.149, 17.496], [8.824, 5.443, 22.252], [3.557, 4.738, 19.823], [8.824, 1.943, 22.251], [0.992, 7.188, 23.346], [7.709, 7.195, 21.956], [6.232, 0.196, 23.339], [4.941, 8.945, 23.703], [2.287, 0.044, 19.491], [0.993, 3.687, 23.346], [2.453, 0.188, 21.946], [4.981, 3.691, 21.751], [0.931, 1.584, 18.988], [9.364, 4.837, 17.303], [2.632, 10.0, 17.59], [6.234, 3.694, 23.339], [7.62, 0.142, 18.867], [1.817, 8.004, 14.869], [7.381, 5.445, 23.768], [0.834, 9.336, 19.822], [2.456, 3.691, 21.949], [10.196, 8.944, 23.723], [0.21, 1.453, 16.5], [6.782, 2.666, 16.065], [2.143, 1.937, 23.764], [4.533, 2.08, 14.934], [6.234, 7.195, 23.336], [6.45, 5.672, 20.206], [6.65, 0.552, 14.353], [5.521, 4.157, 19.577], [7.188, 1.847, 17.887], [5.419, 0.202, 17.41], [3.573, 1.94, 22.232], [7.384, 1.947, 23.774], [7.706, 0.197, 21.957], [2.395, 3.212, 19.138], [7.381, 8.946, 23.77], [3.572, 5.442, 22.231], [5.587, 10.384, 19.649], [2.453, 7.19, 21.944], [8.824, 8.946, 22.25], [7.803, 9.336, 15.735], [3.233, 2.512, 17.545], [5.261, 5.067, 17.63], [4.98, 0.193, 21.75], [10.201, 1.937, 23.72], [10.232, 0.184, 21.765], [7.541, 7.209, 19.587], [8.614, 10.253, 13.992], [4.883, 5.345, 15.098], [2.741, 5.877, 16.771], [0.475, 2.722, 12.557], [4.91, 6.099, 13.103], [5.843, 9.156, 15.944], [9.529, 1.178, 15.061], [0.856, 4.534, 18.808], [7.346, 5.136, 16.306], [7.971, 9.0, 12.59], [1.907, 0.929, 15.288], [0.717, 7.026, 19.73], [10.437, 6.016, 15.004], [0.802, 7.02, 12.723], [0.942, 3.368, 16.013], [2.48, 9.782, 13.295], [2.218, 3.051, 13.854], [2.646, 8.168, 16.621], [4.517, 9.971, 11.213], [9.325, 8.464, 16.708], [8.081, 6.414, 11.873]]}, "structure_after_r2SCAN": {"cell_angstrom": [10.5, 10.5, 29.0], "elements": "Si O O O O O Si O O O O O Si Si O Si O O O Si O O O Si O Si Si Si O O Si Si O Si Si Si O O O Si Si O Si O O Si O O O O O Si O Si O O O O Si O Si O Si O O O O O O O O O O O O O O O Hf Hf O O O O O Hf Hf Hf Hf O O O O O O O Hf O Hf Hf O Hf O Hf Hf O O O O O Hf O O O O O O Hf O O O Hf O O Hf Hf O Hf O O Hf O Hf Hf O Hf O O O O O O Hf Hf O O O Sc Sc O O Nd O O Nd O O O Nd Nd Sc O Sc O", "tags": "11011111001111111000010010000111011000100000100000101010101000101110011111122212122121211121221121222221222111211212211212111112221221221112221111111111111111111111", "positions_angstrom": [[10.381, 1.464, 11.817], [4.854, 7.374, 16.429], [5.498, 1.942, 7.795], [5.887, 7.67, 11.609], [7.988, 3.691, 11.054], [3.751, 7.908, 9.821], [2.579, 6.88, 9.384], [3.048, 5.113, 13.021], [8.62, 5.064, 6.696], [3.021, 6.167, 8.002], [3.625, 1.353, 12.436], [6.609, 7.411, 13.936], [5.056, 8.528, 10.525], [7.427, 2.461, 11.928], [3.656, 1.561, 19.878], [6.376, 1.944, 14.49], [4.284, 9.542, 14.897], [2.45, 4.68, 5.793], [6.457, 4.384, 8.025], [3.416, 8.642, 6.257], [3.221, 0.674, 7.436], [7.919, 5.77, 9.414], [1.993, 8.897, 7.053], [6.089, 3.212, 6.973], [7.687, 3.616, 18.25], [8.752, 9.887, 7.318], [2.376, 6.126, 6.487], [6.188, 8.374, 7.808], [5.011, 3.895, 5.97], [6.897, 3.023, 13.369], [4.648, 5.732, 16.305], [4.648, 1.068, 11.242], [9.232, 0.253, 6.018], [7.405, 5.223, 10.888], [0.552, 7.278, 14.074], [0.744, 7.982, 7.579], [3.233, 3.182, 7.788], [9.786, 8.64, 7.49], [1.156, 7.629, 9.113], [7.53, 5.58, 7.812], [8.826, 3.444, 6.597], [0.48, 1.343, 7.636], [0.002, 1.269, 6.076], [3.533, 9.895, 5.226], [9.894, 8.355, 14.383], [3.462, 3.5, 6.189], [7.404, 2.807, 6.126], [4.726, 8.61, 7.19], [8.807, 0.345, 8.637], [3.287, 2.171, 5.282], [3.497, 7.496, 12.478], [3.953, 1.818, 8.337], [8.71, 1.455, 12.212], [2.821, 0.724, 5.829], [2.369, 5.868, 10.611], [9.991, 2.781, 5.669], [6.162, 1.645, 11.285], [9.069, 2.975, 8.139], [7.314, 7.657, 12.464], [6.768, 6.92, 7.39], [9.789, 1.638, 8.696], [0.836, 6.633, 6.649], [2.401, 6.33, 12.165], [7.237, 9.408, 7.144], [3.908, 1.559, 9.892], [10.372, 1.71, 10.193], [0.284, 0.0, 12.43], [3.229, 7.18, 5.576], [1.272, 0.677, 5.315], [5.862, 5.109, 11.402], [4.101, 9.144, 19.711], [6.146, 8.748, 9.365], [6.593, 8.406, 19.575], [6.222, 1.812, 19.187], [9.263, 1.789, 19.873], [10.513, 5.215, 23.421], [2.456, 5.22, 23.46], [8.024, 3.472, 21.652], [0.959, 5.072, 16.443], [1.308, -0.035, 23.041], [9.518, 2.029, 17.413], [10.55, 3.464, 21.464], [2.457, 8.714, 23.46], [0.942, 7.18, 17.16], [5.257, 5.226, 23.402], [9.931, -0.081, 19.17], [3.888, 8.719, 21.926], [9.7, 3.595, 18.891], [3.992, 0.709, 16.135], [9.311, 8.441, 19.757], [5.259, 1.726, 23.404], [8.12, 6.985, 17.297], [10.55, 6.966, 21.464], [5.298, 6.971, 21.444], [9.42, 5.456, 19.767], [10.413, 9.966, 17.225], [9.141, 5.222, 21.948], [3.872, 4.54, 19.563], [9.14, 1.722, 21.948], [1.308, 6.967, 23.043], [8.026, 6.974, 21.653], [6.548, -0.026, 23.036], [5.257, 8.724, 23.4], [2.608, -0.149, 19.204], [1.309, 3.466, 23.043], [2.77, -0.034, 21.642], [5.297, 3.47, 21.448], [1.248, 1.401, 18.704], [9.653, 4.658, 17.065], [2.875, 9.835, 17.286], [6.55, 3.473, 23.035], [7.979, -0.128, 18.54], [1.889, 8.033, 14.662], [7.697, 5.224, 23.465], [1.198, 9.113, 19.557], [2.772, 3.47, 21.646], [10.513, 8.722, 23.42], [0.532, 1.272, 16.248], [7.076, 2.483, 15.862], [2.459, 1.716, 23.46], [4.786, 2.01, 14.761], [6.55, 6.974, 23.032], [6.754, 5.445, 19.939], [6.858, 0.467, 14.062], [5.836, 3.923, 19.329], [7.528, 1.605, 17.645], [5.674, 0.024, 17.199], [3.889, 1.719, 21.928], [7.7, 1.726, 23.47], [8.022, -0.024, 21.654], [2.702, 3.028, 18.862], [7.697, 8.725, 23.466], [3.888, 5.221, 21.928], [5.909, 10.161, 19.354], [2.769, 6.969, 21.641], [9.14, 8.725, 21.947], [8.014, 9.367, 15.591], [3.558, 2.342, 17.284], [5.548, 4.913, 17.394], [5.296, -0.028, 21.447], [10.517, 1.716, 23.417], [10.548, -0.038, 21.461], [7.843, 6.979, 19.308], [8.811, 10.174, 13.778], [5.275, 5.25, 14.884], [3.026, 5.664, 16.448], [0.732, 2.62, 12.506], [5.032, 6.04, 12.974], [6.086, 8.832, 15.467], [9.805, 1.022, 14.843], [1.168, 4.382, 18.563], [7.587, 4.847, 16.169], [8.116, 8.997, 12.293], [2.207, 0.795, 15.024], [0.975, 6.829, 19.45], [10.694, 5.882, 14.786], [0.932, 6.944, 12.528], [1.25, 3.21, 15.782], [2.66, 9.758, 13.147], [2.512, 2.956, 13.757], [2.813, 7.996, 16.39], [4.617, 9.918, 11.246], [9.454, 8.349, 16.488], [8.072, 6.297, 11.965]]}, "notes_on_the_results": {"known_limit": "Where our DFT code holds a lanthanide's 4f shell in the core, it uses pslibrary's PAW files with an added f projector. That projector was set by agreement with VASP, so a repeat in VASP isn't wholly independent. "}, "run_times": ["melt and quench of 2 cells with the learned potential PET-MAD, 64 runs (164 atoms): 2,202 to 6,378 s each on 4 vCPUs (AMD EPYC, Intel Xeon).", "r²SCAN relaxation in our DFT code, 128 runs (164 atoms): 132 to 704 s each on 16 vCPUs (AMD EPYC, Intel Xeon).", "HSE06 single point in our DFT code, 4 runs (164 atoms): 435 to 778 s each on 16 vCPUs (AMD EPYC)."]}